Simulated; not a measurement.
{"formula": "Cs2MnInCl6", "space_group": "R-3m", "property": "electric field gradients and quadrupole couplings", "method": {"name": "r²SCAN+U+rVV10 (U = 1.7 eV on Mn)", "program": "dft", "known_error": "In our tests on 74 crystals, none a known magnet or with a U, 83 quadrupole couplings lay typically 10% from the measured ones, but small ones can be far off, and in four salts with nearly degenerate d orbitals Fe's Mössbauer splittings were mostly 1.6 to 3 times too large."}, "notes": ["The gradients are for atoms at rest. Vzz is the tensor's principal value of largest size. A coupling is the size of eQVzz/h, for the isotope's tabulated quadrupole moment Q (Stone, IAEA, INDC(NDS)-0833, 2021). A site's number counts its element's sites in the structure's order.", "Spin–orbit coupling is left out, which can move the gradients at and beside In. In our tests it moved some heavy elements' by next to nothing, and Bi's in Bi₂Se₃ by over half.", "The gradients are those of the magnetic state, whose order, uneven filling of the orbitals or slight distortion can give a site a gradient or an asymmetry that the structure's symmetry forbids. Where it makes a site's atoms differ, the largest is given. An NQR line leaves out the hyperfine field of that order, which would split it.", "The remaining notes are on the crystal's structure and ground state.", "In our tests on five chlorides and bromides, the gap in r²SCAN with a U was up to 1.5 eV too narrow.", "r²SCAN+U+rVV10 can choose the wrong magnetic order, or give one to a crystal that really has none."], "caution": "The crystal's structure or ground state is in some doubt; see the notes after the results.", "structure": {"cell": {"a": 7.38, "c": 37.457}, "sites": [["Cs", "6c", 0, 0, 0.1245], ["Cs", "6c", 0, 0, 0.3729], ["Mn", "6c", 0, 0, 0.2483], ["In", "3a", 0, 0, 0], ["In", "3b", 0, 0, 0.5], ["Cl", "18h", 0.1596, 0.8404, 0.7178], ["Cl", "18h", 0.1643, 0.8357, 0.4616]], "relaxed_in": "r²SCAN+U+rVV10 (U = 1.7 eV on Mn)", "starting_structure": "a calculated one from the Alexandria database"}, "values": {"sites": {"Cs1": {"Vzz_1e21_V_per_m2": -1.78, "asymmetry": 0.0, "isotope": "133Cs", "quadrupole_coupling_size_MHz": 0.148, "highest_NQR_line_MHz": 0.032}, "Cs2": {"Vzz_1e21_V_per_m2": 3.13, "asymmetry": 0.0, "isotope": "133Cs", "quadrupole_coupling_size_MHz": 0.259, "highest_NQR_line_MHz": 0.056}, "Mn": {"Vzz_1e21_V_per_m2": 2.3, "asymmetry": 0.0, "isotope": "55Mn", "quadrupole_coupling_size_MHz": 18.4, "highest_NQR_line_MHz": 5.51}, "In1": {"Vzz_1e21_V_per_m2": -2.07, "asymmetry": 0.0, "isotope": "115In", "quadrupole_coupling_size_MHz": 38.6, "highest_NQR_line_MHz": 6.44}, "In2": {"Vzz_1e21_V_per_m2": 0.99, "asymmetry": 0.0, "isotope": "115In", "quadrupole_coupling_size_MHz": 18.5, "highest_NQR_line_MHz": 3.09}, "Cl1": {"Vzz_1e21_V_per_m2": 7.72, "asymmetry": 0.02, "Vzz_axis": "towards a neighbouring Mn", "isotope": "35Cl", "quadrupole_coupling_size_MHz": 15.3, "highest_NQR_line_MHz": 7.63}, "Cl2": {"Vzz_1e21_V_per_m2": 14.8, "asymmetry": 0.01, "Vzz_axis": "along its bonds to In and Mn", "isotope": "35Cl", "quadrupole_coupling_size_MHz": 29.2, "highest_NQR_line_MHz": 14.6}}}, "ground_state": {"method": "r²SCAN+U+rVV10", "program": "dft", "energy_above_hull_meV_per_atom": 53, "magnetic_order": "antiferromagnetic"}, "notes_on_the_results": {"notes": ["By Löwdin's projections, Cl1's p orbital along the axis of Vzz holds 1.77 electrons, and the two across it 1.88 each on average; Cl2's p orbital along the axis of Vzz holds 1.70 electrons, and the two across it 1.89 each on average. These counts move charge from anions to cations, so they compare only between sites with like neighbours, and to about 0.03 electron. In our tests an imbalance of under 0.2 electron followed the gradient poorly.", "The remaining notes are on the crystal's structure and ground state.", "The crystal's relaxation began in space group Fm-3m with 10 atoms in the primitive cell, and didn't keep that symmetry.", "Against the structure on which the magnetic orders were first compared, the lowest one's relaxation strains the crystal by up to 3.4% and shifts atoms by up to 0.29 Å.", "The electrons with a U may settle in several states, and this is the lowest that a search found in this cell."]}, "run_times": {"this_property": ["r²SCAN+U+rVV10 single point with electric field gradients (40 atoms, 128 k-points, spin-polarised): 1.8 min on 16 vCPUs (Intel Xeon).", "r²SCAN+U+rVV10 single point (40 atoms, 128 k-points, spin-polarised): 2.7 min on 16 vCPUs (Intel Xeon).", "Together these used 72 vCPU-minutes."]}}